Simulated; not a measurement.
{"series": "one dangling bond's passivants (at H184, a dangling bond on N, backed by two Si) in a stack of Si₃N₄ on the polar faces of Al₀.₂₅Ga₀.₇₅N, by the passivant", "what_changes": "the passivant", "about": "These values are gathered from the members' own records, and the series may have further members that aren't given here. A pair of members is compared in the methods that have both. The methods disagree on it if two put it in opposite orders, each by more than any stated margin, and it's otherwise too close to tell if one is within that margin. Signs are counted likewise. A percentage is null where the mean size is within the margin. Agreement between methods doesn't show that they're right.", "quantities": [{"quantity": "the binding energy against the free atoms or radicals, in eV, with the Fermi level at mid-gap in Al₀.₂₅Ga₀.₇₅N", "methods_and_checks": ["Plane-wave PAW DFT, with waves that fade out about a cutoff of 510 eV and end at 561, the one k-point (¼, ¼, ¼) and 0.01 eV of Gaussian smearing. The meta-GGA r²SCAN and the screened hybrid HSE06 each relaxed all the atoms, at a fixed lattice. The learned potential PET-MAD proposed the forms. Each defect is in its lowest held charge, and a group such as OH is whole unless a note says otherwise. A layer's band edges are calculated apart, in the same functional on a k-mesh, and lined up by the potential at its inner atoms. They are the bulk material's, and lack a thin layer's confinement, though a monolayer's are those of the lone sheet. A crystal's have r²SCAN's shift from spin–orbit coupling, which nothing else has, and a glass's lie in the tails of its bands. Against 10 measured activation energies of H₂'s reaction with dangling bonds and of the H's loss, with zero-point terms, HSE06 was 0.35 eV off on average (16% of their size). That missed our marks, but beat predicting no change between like cases. The others' mean misses were: HISS 0.36 eV (17%), r²SCAN 0.39 eV (18%). At the Si and Ge of a channel, its barriers counted from H₂ in the gas were on average 0.33 eV too low (21%), and its energies to free an H atom 0.48 eV too high (18%). Some of the measured barriers count from H₂ dissolved in the oxide, which could move that first error by 0.1 eV (6%) either way. Those are all in Si, SiGe, SiC or SiO₂, and no other material's, passivant's or step's energy was checked. r²SCAN's anharmonic X–H stretches were on average 2.6% from 12 measured ones, some of them on free surfaces. That failed our check, as it did no better between like cases than predicting no change. Against 10 measured levels of dangling bonds at Si and SiC under SiO₂, HSE06 was 0.58 eV off on average (28% of the gap). That failed our check, as it did no better between like cases than predicting no change. On Si its +1/0 levels were on average 0.31 eV too low (28%), and its 0/−1 levels 0.13 eV too high (12%). On SiC those of a C adatom over a second-layer C, which may not be the measured centre, were 2.01 eV too high (62%). On the hollow site, which was tried afterwards, its +1/0 level was 0.43 eV too low (13%), and its 0/−1 level 0.92 eV too high (28%). Against 46 measured levels of main-group defects in bulk crystals, placed in the middle of such stacks' channels, HSE06 gave a value for 43, and was 0.13 eV off on average (7% of the gap). That missed our marks, but beat predicting no change between like cases. Against 24 measured levels of transition metals placed likewise, HSE06 was 0.18 eV off on average (13% of the gap). That passed our check. Against 9 measured levels in insulators, which are less surely assigned, HSE06 gave a value for 7, and was 0.54 eV off on average (8% of the insulator's calculated gap), mostly too low. That missed our marks, but beat predicting no change between like cases. Against 36 measured valence offsets at insulators, HSE06 was 0.73 eV off on average (36% of their size), mostly too low. That missed our marks, but beat predicting no change between like cases. HSE06's isotropic hyperfine couplings were a median of 22% from 9 measured ones. That missed our marks, but beat predicting no change between like cases. For Si₃N₄ on the polar faces of Al₀.₂₅Ga₀.₇₅N, the HSE06 barrier for holes from Al₀.₂₅Ga₀.₇₅N into amorphous Si₃N₄, at its (0001) face, is 0.83 eV (19% of the latter layer's calculated gap) under one laboratory's measurement. For Si₃N₄ on the polar faces of Al₀.₂₅Ga₀.₇₅N, the HSE06 barrier for electrons from Al₀.₂₅Ga₀.₇₅N into amorphous Si₃N₄, at its (0001) face, is 0.70 eV (94%) over one laboratory's measurement. At the nitride's K centre (a dangling bond on Si with three N behind it), HSE06 had the neutral's spin on that Si, as measured, at 6 of 6 sites, and the measured negative U at 2 of 6 sites (with no value at 1). The mean of its two levels was 1.22 eV too low (27% of the gap). This is no independent check. "], "members": [{"member": "F", "note": "At mid-gap HSE06 has the charge −1 when bare, and −2 with the passivant. The stack was built round an H atom at this site, so a larger passivant may have less room than one that was there as the insulator grew. In HSE06's charge −2 the passivant has left the defect's own atoms, and bonds to Si223. With the passivant: In HSE06's charge −2 every held start rebonded, so that the defect left the site at which it was made, or spread into the glass. A level to a charge that stayed includes that rearrangement, which needn't be undone when the carrier returns. With the passivant: In r²SCAN charge 0 lies 0.41 eV lower, by its relaxation alone, once the defect has moved to a site nearby, which isn't counted here. With the passivant: In r²SCAN charge −1 lies 2.66 eV lower, by its relaxation alone, once the defect has moved to a site nearby, which isn't counted here. ", "HSE06": 2.28, "HISS": 2.4, "r²SCAN": 2.72}, {"member": "H", "note": "At mid-gap HSE06 has the charge −1 when bare, and 0 with the passivant.", "HSE06": 4.51, "HISS": 4.57, "r²SCAN": 4.34}], "agreement": {"margin": 0.05, "all methods": {"on_each_member's_sign": {"agree": 2, "disagree": 0}, "on_each_pair's_order": {"agree": 1, "disagree": 0}}, "HISS against HSE06": {"on_each_member's_sign": {"agree": 2, "disagree": 0}, "on_each_pair's_order": {"agree": 1, "disagree": 0}, "mean_difference": 0.09, "mean_absolute_difference_as_percent_of_the_mean_size": 2.7, "mean_absolute_difference_in_changes_between_members_as_percent_of_their_mean_size": 2.7}, "r²SCAN against HSE06": {"on_each_member's_sign": {"agree": 2, "disagree": 0}, "on_each_pair's_order": {"agree": 1, "disagree": 0}, "mean_difference": 0.135, "mean_absolute_difference_as_percent_of_the_mean_size": 9.0, "mean_absolute_difference_in_changes_between_members_as_percent_of_their_mean_size": 27.4}}}, {"quantity": "the energy that passivation takes up, in eV, with atoms exchanged with their elements and the Fermi level at mid-gap in Al₀.₂₅Ga₀.₇₅N", "methods_and_checks": ["Plane-wave PAW DFT, with waves that fade out about a cutoff of 510 eV and end at 561, the one k-point (¼, ¼, ¼) and 0.01 eV of Gaussian smearing. The meta-GGA r²SCAN and the screened hybrid HSE06 each relaxed all the atoms, at a fixed lattice. The learned potential PET-MAD proposed the forms. Each defect is in its lowest held charge, and a group such as OH is whole unless a note says otherwise. A layer's band edges are calculated apart, in the same functional on a k-mesh, and lined up by the potential at its inner atoms. They are the bulk material's, and lack a thin layer's confinement, though a monolayer's are those of the lone sheet. A crystal's have r²SCAN's shift from spin–orbit coupling, which nothing else has, and a glass's lie in the tails of its bands. Against 10 measured activation energies of H₂'s reaction with dangling bonds and of the H's loss, with zero-point terms, HSE06 was 0.35 eV off on average (16% of their size). That missed our marks, but beat predicting no change between like cases. The others' mean misses were: HISS 0.36 eV (17%), r²SCAN 0.39 eV (18%). At the Si and Ge of a channel, its barriers counted from H₂ in the gas were on average 0.33 eV too low (21%), and its energies to free an H atom 0.48 eV too high (18%). Some of the measured barriers count from H₂ dissolved in the oxide, which could move that first error by 0.1 eV (6%) either way. Those are all in Si, SiGe, SiC or SiO₂, and no other material's, passivant's or step's energy was checked. r²SCAN's anharmonic X–H stretches were on average 2.6% from 12 measured ones, some of them on free surfaces. That failed our check, as it did no better between like cases than predicting no change. Against 10 measured levels of dangling bonds at Si and SiC under SiO₂, HSE06 was 0.58 eV off on average (28% of the gap). That failed our check, as it did no better between like cases than predicting no change. On Si its +1/0 levels were on average 0.31 eV too low (28%), and its 0/−1 levels 0.13 eV too high (12%). On SiC those of a C adatom over a second-layer C, which may not be the measured centre, were 2.01 eV too high (62%). On the hollow site, which was tried afterwards, its +1/0 level was 0.43 eV too low (13%), and its 0/−1 level 0.92 eV too high (28%). Against 46 measured levels of main-group defects in bulk crystals, placed in the middle of such stacks' channels, HSE06 gave a value for 43, and was 0.13 eV off on average (7% of the gap). That missed our marks, but beat predicting no change between like cases. Against 24 measured levels of transition metals placed likewise, HSE06 was 0.18 eV off on average (13% of the gap). That passed our check. Against 9 measured levels in insulators, which are less surely assigned, HSE06 gave a value for 7, and was 0.54 eV off on average (8% of the insulator's calculated gap), mostly too low. That missed our marks, but beat predicting no change between like cases. Against 36 measured valence offsets at insulators, HSE06 was 0.73 eV off on average (36% of their size), mostly too low. That missed our marks, but beat predicting no change between like cases. HSE06's isotropic hyperfine couplings were a median of 22% from 9 measured ones. That missed our marks, but beat predicting no change between like cases. For Si₃N₄ on the polar faces of Al₀.₂₅Ga₀.₇₅N, the HSE06 barrier for holes from Al₀.₂₅Ga₀.₇₅N into amorphous Si₃N₄, at its (0001) face, is 0.83 eV (19% of the latter layer's calculated gap) under one laboratory's measurement. For Si₃N₄ on the polar faces of Al₀.₂₅Ga₀.₇₅N, the HSE06 barrier for electrons from Al₀.₂₅Ga₀.₇₅N into amorphous Si₃N₄, at its (0001) face, is 0.70 eV (94%) over one laboratory's measurement. At the nitride's K centre (a dangling bond on Si with three N behind it), HSE06 had the neutral's spin on that Si, as measured, at 6 of 6 sites, and the measured negative U at 2 of 6 sites (with no value at 1). The mean of its two levels was 1.22 eV too low (27% of the gap). This is no independent check. "], "members": [{"member": "F", "note": "At mid-gap HSE06 has the charge −1 when bare, and −2 with the passivant. The stack was built round an H atom at this site, so a larger passivant may have less room than one that was there as the insulator grew. In HSE06's charge −2 the passivant has left the defect's own atoms, and bonds to Si223. With the passivant: In HSE06's charge −2 every held start rebonded, so that the defect left the site at which it was made, or spread into the glass. A level to a charge that stayed includes that rearrangement, which needn't be undone when the carrier returns. With the passivant: In r²SCAN charge 0 lies 0.41 eV lower, by its relaxation alone, once the defect has moved to a site nearby, which isn't counted here. With the passivant: In r²SCAN charge −1 lies 2.66 eV lower, by its relaxation alone, once the defect has moved to a site nearby, which isn't counted here. ", "HSE06": -1.5, "HISS": -1.75, "r²SCAN": -1.87}, {"member": "H", "note": "At mid-gap HSE06 has the charge −1 when bare, and 0 with the passivant.", "HSE06": -2.25, "HISS": -2.31, "r²SCAN": -2.01}, {"member": "O in place of the N", "note": "At mid-gap HSE06 has the charge −1 when bare, and 0 with the passivant. With the passivant: In r²SCAN charge −1 lies 0.90 eV lower, by its relaxation alone, once the defect has moved to a site nearby, which isn't counted here. With the passivant: In HSE06's charge −2 one of the stack's own H atoms has left its bond (N14–H161), which makes another defect. Its energy and levels include that reaction.", "HSE06": -4.34, "HISS": -4.45, "r²SCAN": -4.15}, {"member": "Se in place of the N", "note": "At mid-gap HSE06 has the charge −1 when bare, and 0 with the passivant. With the passivant: In HSE06's charge +2 every held start rebonded, so that the defect left the site at which it was made, or spread into the glass. A level to a charge that stayed includes that rearrangement, which needn't be undone when the carrier returns.", "HSE06": -1.3, "HISS": -1.39, "r²SCAN": -0.93}], "agreement": {"margin": 0.05, "all methods": {"on_each_member's_sign": {"agree": 4, "disagree": 0}, "on_each_pair's_order": {"agree": 6, "disagree": 0}}, "HISS against HSE06": {"on_each_member's_sign": {"agree": 4, "disagree": 0}, "on_each_pair's_order": {"agree": 6, "disagree": 0}, "mean_difference": -0.128, "mean_absolute_difference_as_percent_of_the_mean_size": 5.4, "mean_absolute_difference_in_changes_between_members_as_percent_of_their_mean_size": 6.0}, "r²SCAN against HSE06": {"on_each_member's_sign": {"agree": 4, "disagree": 0}, "on_each_pair's_order": {"agree": 6, "disagree": 0}, "mean_difference": 0.107, "mean_absolute_difference_as_percent_of_the_mean_size": 12.5, "mean_absolute_difference_in_changes_between_members_as_percent_of_their_mean_size": 23.0}}}, {"quantity": "the level 0/−2 with the passivant, in eV over the valence edge of Al₀.₂₅Ga₀.₇₅N", "methods_and_checks": ["Plane-wave PAW DFT, with waves that fade out about a cutoff of 510 eV and end at 561, the one k-point (¼, ¼, ¼) and 0.01 eV of Gaussian smearing. The meta-GGA r²SCAN and the screened hybrid HSE06 each relaxed all the atoms, at a fixed lattice. The learned potential PET-MAD proposed the forms. Each defect is in its lowest held charge, and a group such as OH is whole unless a note says otherwise. A layer's band edges are calculated apart, in the same functional on a k-mesh, and lined up by the potential at its inner atoms. They are the bulk material's, and lack a thin layer's confinement, though a monolayer's are those of the lone sheet. A crystal's have r²SCAN's shift from spin–orbit coupling, which nothing else has, and a glass's lie in the tails of its bands. Against 10 measured activation energies of H₂'s reaction with dangling bonds and of the H's loss, with zero-point terms, HSE06 was 0.35 eV off on average (16% of their size). That missed our marks, but beat predicting no change between like cases. The others' mean misses were: HISS 0.36 eV (17%), r²SCAN 0.39 eV (18%). At the Si and Ge of a channel, its barriers counted from H₂ in the gas were on average 0.33 eV too low (21%), and its energies to free an H atom 0.48 eV too high (18%). Some of the measured barriers count from H₂ dissolved in the oxide, which could move that first error by 0.1 eV (6%) either way. Those are all in Si, SiGe, SiC or SiO₂, and no other material's, passivant's or step's energy was checked. r²SCAN's anharmonic X–H stretches were on average 2.6% from 12 measured ones, some of them on free surfaces. That failed our check, as it did no better between like cases than predicting no change. Against 10 measured levels of dangling bonds at Si and SiC under SiO₂, HSE06 was 0.58 eV off on average (28% of the gap). That failed our check, as it did no better between like cases than predicting no change. On Si its +1/0 levels were on average 0.31 eV too low (28%), and its 0/−1 levels 0.13 eV too high (12%). On SiC those of a C adatom over a second-layer C, which may not be the measured centre, were 2.01 eV too high (62%). On the hollow site, which was tried afterwards, its +1/0 level was 0.43 eV too low (13%), and its 0/−1 level 0.92 eV too high (28%). Against 46 measured levels of main-group defects in bulk crystals, placed in the middle of such stacks' channels, HSE06 gave a value for 43, and was 0.13 eV off on average (7% of the gap). That missed our marks, but beat predicting no change between like cases. Against 24 measured levels of transition metals placed likewise, HSE06 was 0.18 eV off on average (13% of the gap). That passed our check. Against 9 measured levels in insulators, which are less surely assigned, HSE06 gave a value for 7, and was 0.54 eV off on average (8% of the insulator's calculated gap), mostly too low. That missed our marks, but beat predicting no change between like cases. Against 36 measured valence offsets at insulators, HSE06 was 0.73 eV off on average (36% of their size), mostly too low. That missed our marks, but beat predicting no change between like cases. HSE06's isotropic hyperfine couplings were a median of 22% from 9 measured ones. That missed our marks, but beat predicting no change between like cases. For Si₃N₄ on the polar faces of Al₀.₂₅Ga₀.₇₅N, the HSE06 barrier for holes from Al₀.₂₅Ga₀.₇₅N into amorphous Si₃N₄, at its (0001) face, is 0.83 eV (19% of the latter layer's calculated gap) under one laboratory's measurement. For Si₃N₄ on the polar faces of Al₀.₂₅Ga₀.₇₅N, the HSE06 barrier for electrons from Al₀.₂₅Ga₀.₇₅N into amorphous Si₃N₄, at its (0001) face, is 0.70 eV (94%) over one laboratory's measurement. At the nitride's K centre (a dangling bond on Si with three N behind it), HSE06 had the neutral's spin on that Si, as measured, at 6 of 6 sites, and the measured negative U at 2 of 6 sites (with no value at 1). The mean of its two levels was 1.22 eV too low (27% of the gap). This is no independent check. "], "members": [{"member": "F", "note": "The stack was built round an H atom at this site, so a larger passivant may have less room than one that was there as the insulator grew. In HSE06's charge −2 the passivant has left the defect's own atoms, and bonds to Si223. With the passivant: In HSE06's charge −2 every held start rebonded, so that the defect left the site at which it was made, or spread into the glass. A level to a charge that stayed includes that rearrangement, which needn't be undone when the carrier returns. With the passivant: In r²SCAN charge 0 lies 0.41 eV lower, by its relaxation alone, once the defect has moved to a site nearby, which isn't counted here. With the passivant: In r²SCAN charge −1 lies 2.66 eV lower, by its relaxation alone, once the defect has moved to a site nearby, which isn't counted here. ", "HSE06": 1.71, "HISS": 2.07, "TASK": 1.24, "r²SCAN": 1.07}, {"member": "O in place of the N", "note": "With the passivant: In r²SCAN charge −1 lies 0.90 eV lower, by its relaxation alone, once the defect has moved to a site nearby, which isn't counted here. With the passivant: In HSE06's charge −2 one of the stack's own H atoms has left its bond (N14–H161), which makes another defect. Its energy and levels include that reaction.", "HSE06": 3.71, "HISS": 4.21, "TASK": 3.38, "r²SCAN": 3.08}], "agreement": {"margin": 0.05, "HISS against HSE06": {"on_each_member's_sign": {"agree": 2, "disagree": 0}, "on_each_pair's_order": {"agree": 1, "disagree": 0}, "mean_difference": 0.43, "mean_absolute_difference_as_percent_of_the_mean_size": 15.9, "mean_absolute_difference_in_changes_between_members_as_percent_of_their_mean_size": 7.0}, "TASK against HSE06": {"on_each_member's_sign": {"agree": 2, "disagree": 0}, "on_each_pair's_order": {"agree": 1, "disagree": 0}, "mean_difference": -0.4, "mean_absolute_difference_as_percent_of_the_mean_size": 14.8, "mean_absolute_difference_in_changes_between_members_as_percent_of_their_mean_size": 7.0}, "r²SCAN against HSE06": {"on_each_member's_sign": {"agree": 2, "disagree": 0}, "on_each_pair's_order": {"agree": 1, "disagree": 0}, "mean_difference": -0.635, "mean_absolute_difference_as_percent_of_the_mean_size": 23.4, "mean_absolute_difference_in_changes_between_members_as_percent_of_their_mean_size": 0.5}}}]}